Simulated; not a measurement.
{"material": "MoP on diamond(110)", "family": "contacts to diamond", "design": {"semiconductor": "diamond", "face": "(110)", "contact": "MoP", "termination": null}, "name": "MoP on diamond(110)", "semiconductor": "diamond", "semiconductor_face": "(110)", "contact": "MoP", "contact_structure": "relaxed from COD 1539074", "contact_space_group": "P-6m2", "spin": "none, so any magnetic order is left out", "terminating_element": null, "segregated_element": null, "method": "Periodic cells of alternating semiconductor and contact, each with two interfaces and its own orientation of the contact, which takes the strain. The learned potential PET-MAD chose each cell's endings and arrangement. Our DFT code then relaxed all but the semiconductor's middle in r²SCAN (PAW, 480 eV). A barrier joins r²SCAN's Fermi level to the bulk's HSE06 band edges through the electrostatic potential in that middle, with spin–orbit coupling in the valence edge. It and the interface energy are means of the cell's two interfaces. The interface energy is against the bulk semiconductor and the strained contact, whose strain energy is the learned potential's, at the chemical potentials given, which are in the middle of any range that is left free, and against the pure element for any added atoms. That with no reservoir has each cell at the potentials that favour it least, of those that the two crystals allow. A relaxation has settled once its forces are under 0.12 eV/Å and the next step promises under 0.03 eV, or once they are under 0.35 eV/Å and two steps have gained under 0.03 eV.", "check_against_measurements": {"summary": "This method failed its comparison with measurements on such contacts. Against published hole barriers of 38 contacts on bare or terminated diamond, it was 0.62 eV off (root mean square), and 0.31 eV too high on average. The difference between two contacts or terminations was 0.66 eV off, which ties with the 0.67 eV of predicting none. Compounds and interface energies are unchecked. That comparison came before terminated faces were made to keep their order, and a rerun of most of those cases was no better. The calculated gap is 5.30 eV, against a measured 5.47 (as quoted by Baumann and Nemanich, Journal of Applied Physics 83, 2072, 1998). So these values are this method's, and aren't known to be a real contact's.", "properties": {}}, "notes": ["every interface is clean and at 0 K; the search lets the outer 3 to 4 Å of each crystal mix, which for a reactive metal can take up most or all of the contact, as that may be only 11 Å thick", "the search is short and can miss the lowest arrangement, and the barriers have no image lowering or band bending", "the k-mesh is shifted to leave out the zone's centre, so states at a band's very edge aren't sampled; a negative barrier means that the Fermi level lies in the band, and its size is rough", "VASP supplied the band edges' small steps from the k-mesh to the true extrema, and the spin–orbit shift"], "electron_barrier_eV": 4.27, "hole_barrier_eV": 1.02, "hse06_band_gap_eV": 5.3, "interface_energy_J_per_m2": 4.51, "interface_energy_with_no_reservoir_J_per_m2": 4.53, "values_are": "means over the cells", "cells_without_a_result": 0, "barrier_standard_error_eV": 0.07, "barrier_standard_error_is": "from the 0.14 eV by which such a contact's cells usually scatter", "chemical_potentials_against_the_elements_eV": {"C": 0.0, "Mo": -0.71, "P": -0.71}, "cells": [{"contact_face": "(10-11)", "contact_strains_percent": [2.0, -3.9], "area_angstrom2": 53.8, "formula": "C144Mo28P28", "electron_barrier_eV": 4.22, "hole_barrier_eV": 1.08, "interface_energy_J_per_m2": 4.43, "rough_electron_barriers_at_the_semiconductors_upper_and_lower_faces_from_the_field_in_its_middle_eV": [4.27, 4.16], "k_mesh": [6, 2, 1], "largest_force_eV_per_angstrom": 0.329, "relaxation_settled": true, "thickest_mixed_layer_angstrom": 0.0, "contact_atoms": 56, "contact_atoms_over_3.6_angstrom_from_the_semiconductors": 40, "structure_from_the_learned_potential": {"lattice_angstrom": [[2.518, 3.561, 0.0], [-10.071, 7.121, 0.0], [2.591, -0.124, 30.383]], "species": ["P", "P", "P", "P", "Mo", "Mo", "Mo", "Mo", "P", "P", "Mo", "P", "Mo", "P", "Mo", "Mo", "C", "C", "C", "C", "C", "C", "C", "C", "C", "C", "C", "C", "C", "C", "C", "C", "C", "C", "C", "C", "C", "C", "C", "C", "C", "C", "C", "C", "C", "C", "C", "C", "C", "C", "C", "C", "C", "C", "C", "C", "C", "C", "C", "C", "C", "C", "C", "C", "C", "C", "C", "C", "C", "C", "C", "C", "C", "C", "C", "C", "C", "C", "C", "C", "C", "C", "C", "C", "C", "C", "C", "C", "C", "C", "C", "C", "C", "C", "C", "C", "C", "C", "C", "C", "C", "C", "C", "C", "C", "C", "C", "C", "C", "C", "C", "C", "C", "C", "C", "C", "C", "C", "C", "C", "C", "C", "C", "C", "C", "C", "C", "C", "C", "C", "C", "C", "C", "C", "C", "C", "C", "C", "C", "C", "C", "C", "C", "C", "C", "C", "C", "C", "C", "C", "C", "C", "C", "C", "C", "C", "C", "C", "C", "C", "P", "P", "P", "P", "Mo", "Mo", "Mo", "Mo", "P", "P", "P", "P", "Mo", "Mo", "Mo", "Mo", "P", "P", "P", "P", "Mo", "Mo", "Mo", "Mo", "P", "P", "P", "P", "Mo", "Mo", "Mo", "Mo", "P", "P", "P", "P", "Mo", "Mo", "Mo", "Mo"], "cartesian_positions_angstrom": [[-8.339, 9.018, -11.245], [-1.48, 2.735, -11.203], [-4.574, 3.671, -11.124], [-5.252, 8.103, -11.075], [0.503, 4.008, -10.841], [-2.553, 4.904, -10.774], [-8.858, 6.712, -10.784], [-5.777, 5.808, -10.712], [-3.943, 6.079, -9.166], [-0.265, 0.661, -9.195], [-8.44, 9.141, -8.823], [-0.968, 5.033, -8.771], [-1.395, 2.681, -8.759], [-7.317, 6.968, -8.728], [-4.521, 3.851, -8.707], [-5.176, 8.038, -8.606], [-3.809, 5.371, -6.931], [-7.557, 6.175, -6.928], [-5.061, 6.256, -6.922], [-2.522, 6.23, -6.91], [-6.299, 5.344, -6.907], [-1.244, 5.434, -6.896], [-0.017, 2.614, -6.898], [-6.288, 8.9, -6.876], [-7.572, 9.675, -6.866], [-2.478, 2.693, -6.826], [-1.273, 1.84, -6.814], [-8.823, 8.906, -6.814], [-0.008, 3.578, -5.693], [-7.562, 10.662, -5.697], [1.254, 4.407, -5.692], [-7.555, 7.131, -5.675], [-3.799, 4.464, -5.674], [-1.252, 4.463, -5.684], [-5.046, 3.575, -5.66], [-3.778, 8.003, -5.666], [-2.522, 3.628, -5.655], [-5.042, 7.123, -5.647], [-8.835, 7.963, -5.666], [-6.288, 7.989, -5.65], [-7.558, 6.219, -4.407], [-0.009, 2.665, -4.412], [-1.258, 1.773, -4.408], [-2.524, 6.237, -4.404], [-1.256, 5.356, -4.406], [-2.512, 2.68, -4.4], [-6.294, 5.339, -4.397], [-3.785, 5.348, -4.404], [-7.565, 9.781, -4.409], [-5.038, 6.229, -4.392], [1.249, 1.77, -4.401], [-6.307, 8.898, -4.399], [-7.553, 7.121, -3.147], [-6.294, 8.011, -3.147], [-2.518, 7.121, -3.147], [-3.777, 4.451, -3.147], [-5.036, 7.121, -3.147], [-3.777, 8.011, -3.147], [-2.518, 3.561, -3.147], [-1.259, 4.451, -3.147], [-7.553, 10.682, -3.147], [-8.812, 8.011, -3.147], [0.0, 3.561, -3.147], [-1.259, 0.89, -3.147], [-6.294, 8.902, -1.888], [-7.553, 6.231, -1.888], [-3.777, 5.341, -1.888], [-2.518, 6.231, -1.888], [-6.294, 5.341, -1.888], [-5.036, 6.231, -1.888], [-1.259, 5.341, -1.888], [-2.518, 2.67, -1.888], [-8.812, 8.902, -1.888], [-7.553, 9.792, -1.888], [-1.259, 1.78, -1.888], [0.0, 2.67, -1.888], [-7.553, 7.121, -0.629], [-6.294, 8.011, -0.629], [-2.518, 7.121, -0.629], [-3.777, 4.451, -0.629], [-5.036, 7.121, -0.629], [-3.777, 8.011, -0.629], [-2.518, 3.561, -0.629], [-1.259, 4.451, -0.629], [-7.553, 10.682, -0.629], [-8.812, 8.011, -0.629], [0.0, 3.561, -0.629], [1.259, 4.451, -0.629], [-6.294, 8.902, 0.629], [-7.553, 6.231, 0.629], [-3.777, 5.341, 0.629], [-2.518, 6.231, 0.629], [-6.294, 5.341, 0.629], [-5.036, 6.231, 0.629], [-1.259, 5.341, 0.629], [-2.518, 2.67, 0.629], [-8.812, 8.902, 0.629], [-7.553, 9.792, 0.629], [-1.259, 1.78, 0.629], [0.0, 2.67, 0.629], [-7.553, 7.121, 1.888], [-6.294, 8.011, 1.888], [-2.518, 7.121, 1.888], [-3.777, 4.451, 1.888], [-5.036, 7.121, 1.888], [-3.777, 8.011, 1.888], [-2.518, 3.561, 1.888], [-1.259, 4.451, 1.888], [-7.553, 10.682, 1.888], [-8.812, 8.011, 1.888], [0.0, 3.561, 1.888], [1.259, 4.451, 1.888], [-6.294, 8.902, 3.147], [-7.553, 6.231, 3.147], [-3.777, 5.341, 3.147], [-2.518, 6.231, 3.147], [-6.294, 5.341, 3.147], [-5.036, 6.231, 3.147], [-1.259, 5.341, 3.147], [-2.518, 2.67, 3.147], [-8.812, 8.902, 3.147], [-7.553, 9.792, 3.147], [-1.259, 1.78, 3.147], [0.0, 2.67, 3.147], [-2.52, 3.555, 4.392], [-5.037, 3.565, 4.396], [-0.001, 0.009, 4.398], [0.003, 3.576, 4.407], [-1.27, 4.447, 4.393], [-7.552, 7.116, 4.399], [-3.775, 4.449, 4.403], [-5.035, 7.112, 4.411], [-1.254, 0.902, 4.401], [-8.811, 8.012, 4.396], [-6.289, 8.0, 4.409], [-3.776, 8.002, 4.413], [-1.276, 5.352, 5.64], [-2.52, 2.644, 5.65], [-7.547, 9.791, 5.65], [-2.519, 6.231, 5.663], [-3.768, 5.364, 5.658], [-6.287, 5.336, 5.67], [-7.552, 6.178, 5.659], [-1.237, 1.816, 5.666], [0.006, 2.69, 5.68], [1.264, 1.827, 5.669], [-6.302, 8.912, 5.684], [-5.027, 6.204, 5.685], [-7.554, 7.172, 6.767], [-8.769, 7.963, 6.82], [-2.548, 3.532, 6.852], [0.009, 3.678, 6.859], [0.017, 0.036, 6.87], [-3.765, 4.387, 6.862], [-6.324, 7.927, 6.875], [-1.302, 4.453, 6.89], [-1.225, 0.918, 6.903], [-4.999, 3.558, 6.919], [-5.045, 7.134, 6.92], [-3.789, 7.978, 6.931], [-6.524, 5.458, 8.54], [-7.3, 9.962, 8.549], [-3.49, 4.877, 8.6], [-0.278, 3.568, 8.659], [-1.368, 5.915, 8.726], [-7.733, 7.62, 8.859], [-4.706, 6.812, 9.135], [-0.919, 1.354, 9.182], [-2.882, 6.873, 10.715], [-2.349, 2.433, 10.765], [0.864, 1.515, 10.779], [-6.107, 7.786, 10.797], [-3.45, 4.595, 11.123], [-7.236, 9.916, 11.136], [-6.596, 5.476, 11.149], [-0.31, 3.679, 11.198], [-4.9, 5.602, 12.879], [-1.77, 4.704, 12.892], [-8.05, 6.476, 12.881], [1.387, 3.819, 12.895], [-6.061, 7.745, 13.269], [-2.9, 6.861, 13.24], [0.869, 1.512, 13.253], [-2.3, 2.41, 13.268], [-4.344, 7.871, 14.995], [-3.738, 3.421, 15.024], [-7.504, 8.763, 15.002], [-0.592, 2.534, 14.995], [-8.022, 6.459, 15.36], [-4.87, 5.572, 15.37], [1.404, 3.793, 15.359], [-1.746, 4.684, 15.382], [-6.311, 6.591, 17.115], [-3.183, 5.696, 17.169], [-9.485, 7.473, 17.102], [-0.045, 4.813, 17.125], [-7.486, 8.727, 17.456], [-4.313, 7.849, 17.47], [-0.572, 2.511, 17.463], [-3.711, 3.399, 17.515]]}, "structure_relaxed_in_r2scan": {"lattice_angstrom": [[2.518, 3.561, 0.0], [-10.071, 7.121, 0.0], [2.674, -0.272, 30.355]], "species": ["P", "P", "P", "P", "Mo", "Mo", "Mo", "Mo", "P", "P", "Mo", "P", "Mo", "P", "Mo", "Mo", "C", "C", "C", "C", "C", "C", "C", "C", "C", "C", "C", "C", "C", "C", "C", "C", "C", "C", "C", "C", "C", "C", "C", "C", "C", "C", "C", "C", "C", "C", "C", "C", "C", "C", "C", "C", "C", "C", "C", "C", "C", "C", "C", "C", "C", "C", "C", "C", "C", "C", "C", "C", "C", "C", "C", "C", "C", "C", "C", "C", "C", "C", "C", "C", "C", "C", "C", "C", "C", "C", "C", "C", "C", "C", "C", "C", "C", "C", "C", "C", "C", "C", "C", "C", "C", "C", "C", "C", "C", "C", "C", "C", "C", "C", "C", "C", "C", "C", "C", "C", "C", "C", "C", "C", "C", "C", "C", "C", "C", "C", "C", "C", "C", "C", "C", "C", "C", "C", "C", "C", "C", "C", "C", "C", "C", "C", "C", "C", "C", "C", "C", "C", "C", "C", "C", "C", "C", "C", "C", "C", "C", "C", "C", "C", "P", "P", "P", "P", "Mo", "Mo", "Mo", "Mo", "P", "P", "P", "P", "Mo", "Mo", "Mo", "Mo", "P", "P", "P", "P", "Mo", "Mo", "Mo", "Mo", "P", "P", "P", "P", "Mo", "Mo", "Mo", "Mo", "P", "P", "P", "P", "Mo", "Mo", "Mo", "Mo"], "cartesian_positions_angstrom": [[-8.419, 9.113, -11.229], [-1.536, 2.846, -11.181], [-4.642, 3.762, -11.138], [-5.329, 8.183, -11.07], [0.458, 4.111, -10.805], [-2.627, 5.019, -10.748], [-8.932, 6.81, -10.756], [-5.849, 5.892, -10.692], [-4.024, 6.127, -9.108], [-0.332, 0.736, -9.107], [-8.48, 9.234, -8.789], [-0.989, 5.124, -8.839], [-1.41, 2.776, -8.746], [-7.338, 7.0, -8.793], [-4.596, 3.907, -8.692], [-5.211, 8.098, -8.598], [-3.809, 5.382, -6.929], [-7.558, 6.15, -6.922], [-5.061, 6.263, -6.9], [-2.514, 6.235, -6.92], [-6.288, 5.335, -6.905], [-1.246, 5.424, -6.881], [0.005, 2.631, -6.877], [-6.285, 8.902, -6.849], [-7.565, 9.682, -6.847], [-2.485, 2.681, -6.827], [-1.26, 1.857, -6.817], [-8.816, 8.904, -6.781], [0.002, 3.585, -5.697], [-7.562, 10.668, -5.683], [1.259, 4.426, -5.69], [-7.548, 7.121, -5.671], [-3.795, 4.469, -5.676], [-1.258, 4.461, -5.687], [-5.038, 3.564, -5.661], [-3.773, 7.998, -5.67], [-2.522, 3.616, -5.667], [-5.042, 7.124, -5.647], [-8.821, 7.954, -5.667], [-6.288, 7.988, -5.655], [-7.549, 6.214, -4.412], [0.001, 2.668, -4.416], [-1.259, 1.788, -4.411], [-2.519, 6.234, -4.404], [-1.257, 5.352, -4.411], [-2.52, 2.682, -4.406], [-6.29, 5.335, -4.405], [-3.778, 5.345, -4.407], [-7.559, 9.776, -4.404], [-5.035, 6.228, -4.394], [1.256, 1.768, -4.4], [-6.297, 8.896, -4.4], [-7.553, 7.121, -3.147], [-6.294, 8.011, -3.147], [-2.518, 7.121, -3.147], [-3.777, 4.451, -3.147], [-5.036, 7.121, -3.147], [-3.777, 8.011, -3.147], [-2.518, 3.561, -3.147], [-1.259, 4.451, -3.147], [-7.553, 10.682, -3.147], [-8.812, 8.011, -3.147], [0.0, 3.561, -3.147], [-1.259, 0.89, -3.147], [-6.294, 8.902, -1.888], [-7.553, 6.231, -1.888], [-3.777, 5.341, -1.888], [-2.518, 6.231, -1.888], [-6.294, 5.341, -1.888], [-5.036, 6.231, -1.888], [-1.259, 5.341, -1.888], [-2.518, 2.67, -1.888], [-8.812, 8.902, -1.888], [-7.553, 9.792, -1.888], [-1.259, 1.78, -1.888], [0.0, 2.67, -1.888], [-7.553, 7.121, -0.629], [-6.294, 8.011, -0.629], [-2.518, 7.121, -0.629], [-3.777, 4.451, -0.629], [-5.036, 7.121, -0.629], [-3.777, 8.011, -0.629], [-2.518, 3.561, -0.629], [-1.259, 4.451, -0.629], [-7.553, 10.682, -0.629], [-8.812, 8.011, -0.629], [0.0, 3.561, -0.629], [1.259, 4.451, -0.629], [-6.294, 8.902, 0.629], [-7.553, 6.231, 0.629], [-3.777, 5.341, 0.629], [-2.518, 6.231, 0.629], [-6.294, 5.341, 0.629], [-5.036, 6.231, 0.629], [-1.259, 5.341, 0.629], [-2.518, 2.67, 0.629], [-8.812, 8.902, 0.629], [-7.553, 9.792, 0.629], [-1.259, 1.78, 0.629], [0.0, 2.67, 0.629], [-7.553, 7.121, 1.888], [-6.294, 8.011, 1.888], [-2.518, 7.121, 1.888], [-3.777, 4.451, 1.888], [-5.036, 7.121, 1.888], [-3.777, 8.011, 1.888], [-2.518, 3.561, 1.888], [-1.259, 4.451, 1.888], [-7.553, 10.682, 1.888], [-8.812, 8.011, 1.888], [0.0, 3.561, 1.888], [1.259, 4.451, 1.888], [-6.294, 8.902, 3.147], [-7.553, 6.231, 3.147], [-3.777, 5.341, 3.147], [-2.518, 6.231, 3.147], [-6.294, 5.341, 3.147], [-5.036, 6.231, 3.147], [-1.259, 5.341, 3.147], [-2.518, 2.67, 3.147], [-8.812, 8.902, 3.147], [-7.553, 9.792, 3.147], [-1.259, 1.78, 3.147], [0.0, 2.67, 3.147], [-2.519, 3.564, 4.396], [-5.042, 3.563, 4.402], [0.002, 0.01, 4.397], [0.0, 3.569, 4.412], [-1.263, 4.453, 4.404], [-7.546, 7.115, 4.406], [-3.782, 4.453, 4.407], [-5.029, 7.118, 4.414], [-1.258, 0.898, 4.411], [-8.805, 8.012, 4.403], [-6.288, 8.0, 4.416], [-3.773, 8.011, 4.413], [-1.277, 5.35, 5.655], [-2.521, 2.652, 5.658], [-7.545, 9.795, 5.646], [-2.521, 6.236, 5.671], [-3.768, 5.355, 5.665], [-6.279, 5.334, 5.671], [-7.548, 6.177, 5.669], [-1.243, 1.808, 5.681], [0.006, 2.684, 5.687], [1.269, 1.818, 5.678], [-6.298, 8.91, 5.688], [-5.026, 6.213, 5.692], [-7.556, 7.168, 6.767], [-8.771, 7.969, 6.831], [-2.544, 3.526, 6.875], [0.011, 3.66, 6.853], [0.021, 0.033, 6.845], [-3.767, 4.399, 6.853], [-6.326, 7.926, 6.87], [-1.303, 4.446, 6.895], [-1.224, 0.903, 6.91], [-5.004, 3.556, 6.933], [-5.049, 7.147, 6.916], [-3.791, 7.982, 6.92], [-6.546, 5.495, 8.508], [-7.322, 10.006, 8.536], [-3.502, 4.923, 8.57], [-0.289, 3.681, 8.664], [-1.366, 5.943, 8.742], [-7.736, 7.649, 8.876], [-4.747, 6.82, 9.162], [-0.913, 1.404, 9.185], [-2.859, 6.905, 10.694], [-2.349, 2.45, 10.779], [0.889, 1.547, 10.762], [-6.141, 7.787, 10.826], [-3.413, 4.617, 11.086], [-7.206, 9.937, 11.124], [-6.623, 5.481, 11.138], [-0.311, 3.686, 11.18], [-4.892, 5.606, 12.848], [-1.767, 4.707, 12.889], [-8.056, 6.481, 12.892], [1.4, 3.836, 12.882], [-6.053, 7.737, 13.271], [-2.891, 6.867, 13.217], [0.879, 1.524, 13.237], [-2.291, 2.413, 13.261], [-4.327, 7.877, 14.98], [-3.738, 3.421, 15.012], [-7.502, 8.766, 14.996], [-0.579, 2.541, 14.984], [-8.013, 6.451, 15.353], [-4.852, 5.575, 15.346], [1.421, 3.794, 15.346], [-1.743, 4.678, 15.373], [-6.294, 6.576, 17.107], [-3.183, 5.668, 17.159], [-9.474, 7.452, 17.099], [-0.027, 4.796, 17.112], [-7.473, 8.704, 17.44], [-4.292, 7.828, 17.463], [-0.547, 2.495, 17.453], [-3.703, 3.367, 17.497]]}}, {"contact_face": "(10-11)", "contact_strains_percent": [2.0, -3.9], "area_angstrom2": 53.8, "formula": "C168Mo28P28", "electron_barrier_eV": 4.19, "hole_barrier_eV": 1.11, "interface_energy_J_per_m2": 4.4, "rough_electron_barriers_at_the_semiconductors_upper_and_lower_faces_from_the_field_in_its_middle_eV": [4.32, 4.05], "k_mesh": [6, 2, 1], "largest_force_eV_per_angstrom": 0.245, "relaxation_settled": true, "thickest_mixed_layer_angstrom": 0.0, "contact_atoms": 56, "contact_atoms_over_3.6_angstrom_from_the_semiconductors": 40, "structure_from_the_learned_potential": {"lattice_angstrom": [[2.518, 3.561, 0.0], [-10.071, 7.121, 0.0], [2.86, -3.686, 33.045]], "species": ["P", "P", "P", "P", "Mo", "Mo", "Mo", "Mo", "P", "P", "P", "P", "Mo", "Mo", "Mo", "Mo", "C", "C", "C", "C", "C", "C", "C", "C", "C", "C", "C", "C", "C", "C", "C", "C", "C", "C", "C", "C", "C", "C", "C", "C", "C", "C", "C", "C", "C", "C", "C", "C", "C", "C", "C", "C", "C", "C", "C", "C", "C", "C", "C", "C", "C", "C", "C", "C", "C", "C", "C", "C", "C", "C", "C", "C", "C", "C", "C", "C", "C", "C", "C", "C", "C", "C", "C", "C", "C", "C", "C", "C", "C", "C", "C", "C", "C", "C", "C", "C", "C", "C", "C", "C", "C", "C", "C", "C", "C", "C", "C", "C", "C", "C", "C", "C", "C", "C", "C", "C", "C", "C", "C", "C", "C", "C", "C", "C", "C", "C", "C", "C", "C", "C", "C", "C", "C", "C", "C", "C", "C", "C", "C", "C", "C", "C", "C", "C", "C", "C", "C", "C", "C", "C", "C", "C", "C", "C", "C", "C", "C", "C", "C", "C", "C", "C", "C", "C", "C", "C", "C", "C", "C", "C", "C", "C", "C", "C", "C", "C", "C", "C", "C", "C", "C", "C", "C", "C", "P", "P", "P", "P", "Mo", "Mo", "Mo", "Mo", "P", "P", "P", "P", "Mo", "Mo", "Mo", "Mo", "P", "P", "P", "P", "Mo", "Mo", "Mo", "Mo", "P", "P", "P", "P", "Mo", "Mo", "Mo", "Mo", "P", "P", "P", "P", "Mo", "Mo", "Mo", "Mo"], "cartesian_positions_angstrom": [[-0.255, 5.473, -13.822], [1.63, 2.782, -13.75], [-6.56, 7.25, -13.723], [-4.674, 4.554, -13.709], [-4.166, 6.866, -13.468], [-2.237, 4.198, -13.477], [-0.369, 1.527, -13.426], [-6.024, 9.55, -13.4], [-2.801, 5.774, -11.764], [-0.77, 3.264, -11.724], [-4.554, 8.492, -11.694], [-9.001, 7.625, -11.605], [-2.727, 1.987, -11.333], [1.523, 2.824, -11.248], [-6.516, 7.268, -11.222], [-4.805, 4.476, -11.108], [-6.311, 8.874, -9.468], [-7.521, 6.151, -9.458], [-1.308, 1.826, -9.446], [-5.075, 6.211, -9.429], [0.042, 2.586, -9.422], [-2.502, 6.304, -9.412], [-3.785, 5.442, -9.405], [-1.245, 5.45, -9.394], [-7.571, 9.704, -9.368], [-6.247, 5.338, -9.357], [-2.526, 2.662, -9.341], [1.26, 1.82, -9.31], [1.256, 4.431, -8.226], [0.0, 3.575, -8.221], [-1.251, 4.468, -8.214], [-8.809, 7.941, -8.209], [-7.539, 7.084, -8.201], [-7.556, 10.673, -8.194], [-6.294, 8.001, -8.192], [-2.511, 3.629, -8.199], [-5.044, 7.141, -8.186], [-3.776, 4.493, -8.178], [-3.776, 7.989, -8.155], [-5.032, 3.596, -8.147], [-0.009, 2.665, -6.939], [-1.263, 1.776, -6.945], [-8.819, 8.886, -6.927], [-7.565, 9.78, -6.928], [-1.25, 5.35, -6.924], [-7.555, 6.22, -6.919], [-6.303, 8.895, -6.924], [-2.514, 2.686, -6.934], [-5.036, 6.237, -6.916], [-2.502, 6.248, -6.903], [-3.768, 5.36, -6.914], [-6.295, 5.34, -6.905], [-0.005, 3.562, -5.673], [-8.816, 8.005, -5.664], [-1.257, 4.46, -5.664], [1.257, 4.445, -5.673], [2.517, 3.553, -5.671], [-7.556, 7.118, -5.664], [-2.515, 3.566, -5.671], [-5.037, 7.126, -5.658], [-6.299, 8.009, -5.666], [-3.769, 4.467, -5.658], [-3.777, 8.015, -5.655], [-5.028, 3.574, -5.649], [-0.003, 2.669, -4.413], [-8.813, 8.904, -4.406], [-7.554, 9.793, -4.407], [-1.26, 1.779, -4.409], [-7.556, 6.232, -4.407], [-1.251, 5.348, -4.402], [-2.511, 2.676, -4.41], [-5.036, 6.235, -4.403], [-6.294, 5.344, -4.402], [-6.296, 8.9, -4.407], [-3.776, 5.346, -4.399], [-2.514, 6.233, -4.402], [-7.553, 7.121, -3.147], [-6.294, 8.011, -3.147], [-2.518, 7.121, -3.147], [-3.777, 4.451, -3.147], [-5.036, 7.121, -3.147], [-3.777, 8.011, -3.147], [-2.518, 3.561, -3.147], [-1.259, 4.451, -3.147], [-7.553, 10.682, -3.147], [-8.812, 8.011, -3.147], [0.0, 3.561, -3.147], [-1.259, 0.89, -3.147], [-6.294, 8.902, -1.888], [-7.553, 6.231, -1.888], [-3.777, 5.341, -1.888], [-2.518, 6.231, -1.888], [-6.294, 5.341, -1.888], [-5.036, 6.231, -1.888], [-1.259, 5.341, -1.888], [-2.518, 2.67, -1.888], [-8.812, 8.902, -1.888], [-7.553, 9.792, -1.888], [-1.259, 1.78, -1.888], [0.0, 2.67, -1.888], [-7.553, 7.121, -0.629], [-6.294, 8.011, -0.629], [-2.518, 7.121, -0.629], [-3.777, 4.451, -0.629], [-5.036, 7.121, -0.629], [-3.777, 8.011, -0.629], [-2.518, 3.561, -0.629], [-1.259, 4.451, -0.629], [-7.553, 10.682, -0.629], [-8.812, 8.011, -0.629], [0.0, 3.561, -0.629], [1.259, 4.451, -0.629], [-6.294, 8.902, 0.629], [-7.553, 6.231, 0.629], [-3.777, 5.341, 0.629], [-2.518, 6.231, 0.629], [-6.294, 5.341, 0.629], [-5.036, 6.231, 0.629], [-1.259, 5.341, 0.629], [-2.518, 2.67, 0.629], [-8.812, 8.902, 0.629], [-7.553, 9.792, 0.629], [-1.259, 1.78, 0.629], [0.0, 2.67, 0.629], [-7.553, 7.121, 1.888], [-6.294, 8.011, 1.888], [-2.518, 7.121, 1.888], [-3.777, 4.451, 1.888], [-5.036, 7.121, 1.888], [-3.777, 8.011, 1.888], [-2.518, 3.561, 1.888], [-1.259, 4.451, 1.888], [-7.553, 10.682, 1.888], [-8.812, 8.011, 1.888], [0.0, 3.561, 1.888], [1.259, 4.451, 1.888], [-6.294, 8.902, 3.147], [-7.553, 6.231, 3.147], [-3.777, 5.341, 3.147], [-2.518, 6.231, 3.147], [-6.294, 5.341, 3.147], [-5.036, 6.231, 3.147], [-1.259, 5.341, 3.147], [-2.518, 2.67, 3.147], [-8.812, 8.902, 3.147], [-7.553, 9.792, 3.147], [-1.259, 1.78, 3.147], [0.0, 2.67, 3.147], [1.265, 4.456, 4.388], [-2.522, 3.553, 4.408], [0.006, 0.004, 4.406], [-3.781, 8.018, 4.402], [-3.779, 4.437, 4.402], [-8.809, 8.017, 4.406], [-5.032, 7.124, 4.408], [0.006, 3.57, 4.409], [-2.523, 7.117, 4.407], [-1.26, 4.444, 4.415], [-7.56, 7.122, 4.415], [-6.297, 8.009, 4.416], [-2.526, 2.646, 5.653], [-1.257, 1.809, 5.658], [-3.767, 5.307, 5.664], [-7.568, 9.783, 5.66], [0.008, 2.69, 5.666], [1.249, 1.806, 5.668], [-6.297, 5.379, 5.671], [-5.016, 6.187, 5.678], [-6.308, 8.924, 5.678], [-2.521, 6.18, 5.682], [-1.257, 5.326, 5.696], [-7.573, 6.232, 5.698], [-3.775, 7.958, 6.799], [-4.991, 7.164, 6.828], [-1.25, 0.898, 6.848], [-5.079, 3.589, 6.846], [-0.01, 0.078, 6.858], [-6.3, 7.937, 6.87], [-3.805, 4.367, 6.892], [-2.504, 3.533, 6.888], [-8.838, 8.046, 6.901], [-1.267, 4.408, 6.932], [-7.601, 7.147, 6.949], [0.018, 3.582, 6.959], [-2.266, 2.598, 8.502], [-3.991, 5.145, 8.556], [-7.715, 10.258, 8.604], [-6.033, 8.113, 8.648], [0.173, 2.045, 8.755], [-3.635, 7.469, 8.872], [-1.597, 4.837, 9.16], [-7.885, 6.689, 9.213], [-0.206, 3.753, 10.75], [-6.497, 5.565, 10.79], [-2.135, 6.479, 10.772], [-8.438, 8.3, 10.831], [-4.112, 5.195, 11.136], [2.177, 3.448, 11.175], [-2.214, 2.534, 11.172], [-5.975, 7.9, 11.233], [-2.664, 4.171, 12.894], [-4.552, 6.845, 12.914], [-6.438, 9.53, 12.932], [-0.796, 1.527, 12.909], [-2.146, 6.476, 13.268], [-6.533, 5.59, 13.299], [-8.448, 8.275, 13.29], [-0.251, 3.819, 13.278], [-0.708, 5.459, 15.034], [-5.106, 4.562, 15.037], [-6.989, 7.237, 15.034], [1.184, 2.801, 15.03], [-2.703, 4.198, 15.385], [-4.576, 6.863, 15.404], [-6.47, 9.54, 15.393], [-0.813, 1.539, 15.386], [-1.262, 3.177, 17.132], [-3.136, 5.841, 17.161], [-5.024, 8.505, 17.152], [-9.437, 7.641, 17.121], [-0.736, 5.471, 17.52], [-5.133, 4.583, 17.526], [-7.023, 7.246, 17.505], [1.15, 2.823, 17.496]]}, "structure_relaxed_in_r2scan": {"lattice_angstrom": [[2.518, 3.561, 0.0], [-10.071, 7.121, 0.0], [2.737, -3.78, 32.936]], "species": ["P", "P", "P", "P", "Mo", "Mo", "Mo", "Mo", "P", "P", "P", "P", "Mo", "Mo", "Mo", "Mo", "C", "C", "C", "C", "C", "C", "C", "C", "C", "C", "C", "C", "C", "C", "C", "C", "C", "C", "C", "C", "C", "C", "C", "C", "C", "C", "C", "C", "C", "C", "C", "C", "C", "C", "C", "C", "C", "C", "C", "C", "C", "C", "C", "C", "C", "C", "C", "C", "C", "C", "C", "C", "C", "C", "C", "C", "C", "C", "C", "C", "C", "C", "C", "C", "C", "C", "C", "C", "C", "C", "C", "C", "C", "C", "C", "C", "C", "C", "C", "C", "C", "C", "C", "C", "C", "C", "C", "C", "C", "C", "C", "C", "C", "C", "C", "C", "C", "C", "C", "C", "C", "C", "C", "C", "C", "C", "C", "C", "C", "C", "C", "C", "C", "C", "C", "C", "C", "C", "C", "C", "C", "C", "C", "C", "C", "C", "C", "C", "C", "C", "C", "C", "C", "C", "C", "C", "C", "C", "C", "C", "C", "C", "C", "C", "C", "C", "C", "C", "C", "C", "C", "C", "C", "C", "C", "C", "C", "C", "C", "C", "C", "C", "C", "C", "C", "C", "C", "C", "P", "P", "P", "P", "Mo", "Mo", "Mo", "Mo", "P", "P", "P", "P", "Mo", "Mo", "Mo", "Mo", "P", "P", "P", "P", "Mo", "Mo", "Mo", "Mo", "P", "P", "P", "P", "Mo", "Mo", "Mo", "Mo", "P", "P", "P", "P", "Mo", "Mo", "Mo", "Mo"], "cartesian_positions_angstrom": [[-0.155, 5.614, -13.764], [1.754, 2.947, -13.632], [-6.47, 7.389, -13.65], [-4.599, 4.657, -13.684], [-4.082, 6.966, -13.359], [-2.153, 4.344, -13.385], [-0.245, 1.699, -13.283], [-5.939, 9.699, -13.294], [-2.689, 5.95, -11.632], [-0.79, 3.359, -11.585], [-4.52, 8.588, -11.634], [-8.851, 7.867, -11.316], [-2.717, 2.056, -11.314], [1.565, 3.19, -11.192], [-6.453, 7.332, -11.182], [-4.726, 4.661, -11.171], [-6.294, 8.884, -9.463], [-7.511, 6.186, -9.43], [-1.278, 1.79, -9.45], [-5.072, 6.22, -9.41], [0.014, 2.603, -9.414], [-2.519, 6.261, -9.38], [-3.787, 5.426, -9.382], [-1.247, 5.435, -9.385], [-7.562, 9.704, -9.378], [-6.26, 5.364, -9.33], [-2.529, 2.66, -9.339], [1.244, 1.799, -9.389], [1.255, 4.43, -8.218], [-0.003, 3.568, -8.22], [-1.256, 4.459, -8.218], [-8.816, 7.947, -8.206], [-7.542, 7.107, -8.196], [-7.562, 10.665, -8.2], [-6.292, 8.013, -8.181], [-2.511, 3.612, -8.196], [-5.041, 7.152, -8.174], [-3.776, 4.48, -8.173], [-3.772, 7.988, -8.168], [-5.029, 3.592, -8.16], [-0.004, 2.661, -6.942], [-1.266, 1.781, -6.944], [-8.814, 8.893, -6.946], [-7.557, 9.784, -6.924], [-1.246, 5.349, -6.931], [-7.553, 6.229, -6.919], [-6.297, 8.902, -6.92], [-2.516, 2.687, -6.928], [-5.038, 6.233, -6.918], [-2.504, 6.236, -6.91], [-3.77, 5.356, -6.91], [-6.296, 5.345, -6.909], [0.004, 3.562, -5.678], [-8.816, 8.007, -5.677], [-1.251, 4.454, -5.673], [1.258, 4.456, -5.674], [2.511, 3.56, -5.667], [-7.554, 7.124, -5.664], [-2.513, 3.57, -5.665], [-5.036, 7.127, -5.659], [-6.295, 8.014, -5.66], [-3.775, 4.458, -5.657], [-3.775, 8.013, -5.657], [-5.032, 3.566, -5.656], [0.002, 2.671, -4.414], [-8.816, 8.897, -4.412], [-7.559, 9.79, -4.407], [-1.258, 1.783, -4.407], [-7.553, 6.233, -4.406], [-1.255, 5.34, -4.408], [-2.517, 2.672, -4.408], [-5.036, 6.231, -4.404], [-6.294, 5.342, -4.402], [-6.296, 8.905, -4.403], [-3.774, 5.345, -4.401], [-2.513, 6.232, -4.403], [-7.553, 7.121, -3.147], [-6.294, 8.011, -3.147], [-2.518, 7.121, -3.147], [-3.777, 4.451, -3.147], [-5.036, 7.121, -3.147], [-3.777, 8.011, -3.147], [-2.518, 3.561, -3.147], [-1.259, 4.451, -3.147], [-7.553, 10.682, -3.147], [-8.812, 8.011, -3.147], [0.0, 3.561, -3.147], [-1.259, 0.89, -3.147], [-6.294, 8.902, -1.888], [-7.553, 6.231, -1.888], [-3.777, 5.341, -1.888], [-2.518, 6.231, -1.888], [-6.294, 5.341, -1.888], [-5.036, 6.231, -1.888], [-1.259, 5.341, -1.888], [-2.518, 2.67, -1.888], [-8.812, 8.902, -1.888], [-7.553, 9.792, -1.888], [-1.259, 1.78, -1.888], [0.0, 2.67, -1.888], [-7.553, 7.121, -0.629], [-6.294, 8.011, -0.629], [-2.518, 7.121, -0.629], [-3.777, 4.451, -0.629], [-5.036, 7.121, -0.629], [-3.777, 8.011, -0.629], [-2.518, 3.561, -0.629], [-1.259, 4.451, -0.629], [-7.553, 10.682, -0.629], [-8.812, 8.011, -0.629], [0.0, 3.561, -0.629], [1.259, 4.451, -0.629], [-6.294, 8.902, 0.629], [-7.553, 6.231, 0.629], [-3.777, 5.341, 0.629], [-2.518, 6.231, 0.629], [-6.294, 5.341, 0.629], [-5.036, 6.231, 0.629], [-1.259, 5.341, 0.629], [-2.518, 2.67, 0.629], [-8.812, 8.902, 0.629], [-7.553, 9.792, 0.629], [-1.259, 1.78, 0.629], [0.0, 2.67, 0.629], [-7.553, 7.121, 1.888], [-6.294, 8.011, 1.888], [-2.518, 7.121, 1.888], [-3.777, 4.451, 1.888], [-5.036, 7.121, 1.888], [-3.777, 8.011, 1.888], [-2.518, 3.561, 1.888], [-1.259, 4.451, 1.888], [-7.553, 10.682, 1.888], [-8.812, 8.011, 1.888], [0.0, 3.561, 1.888], [1.259, 4.451, 1.888], [-6.294, 8.902, 3.147], [-7.553, 6.231, 3.147], [-3.777, 5.341, 3.147], [-2.518, 6.231, 3.147], [-6.294, 5.341, 3.147], [-5.036, 6.231, 3.147], [-1.259, 5.341, 3.147], [-2.518, 2.67, 3.147], [-8.812, 8.902, 3.147], [-7.553, 9.792, 3.147], [-1.259, 1.78, 3.147], [0.0, 2.67, 3.147], [1.262, 4.455, 4.398], [-2.524, 3.552, 4.394], [0.002, 0.004, 4.402], [-3.779, 8.019, 4.409], [-3.779, 4.44, 4.397], [-8.811, 8.019, 4.41], [-5.028, 7.127, 4.409], [0.002, 3.569, 4.411], [-2.522, 7.116, 4.407], [-1.262, 4.442, 4.411], [-7.56, 7.128, 4.417], [-6.296, 8.011, 4.415], [-2.528, 2.653, 5.642], [-1.259, 1.811, 5.659], [-3.77, 5.307, 5.657], [-7.558, 9.796, 5.664], [0.008, 2.688, 5.673], [1.256, 1.815, 5.674], [-6.299, 5.392, 5.679], [-5.016, 6.195, 5.679], [-6.299, 8.917, 5.68], [-2.523, 6.182, 5.684], [-1.262, 5.326, 5.689], [-7.574, 6.238, 5.7], [-3.761, 7.975, 6.794], [-4.98, 7.176, 6.811], [-1.261, 0.906, 6.852], [-5.077, 3.588, 6.838], [-0.005, 0.077, 6.846], [-6.289, 7.934, 6.861], [-3.797, 4.372, 6.875], [-2.512, 3.537, 6.862], [-8.823, 8.04, 6.898], [-1.272, 4.41, 6.939], [-7.594, 7.156, 6.937], [0.011, 3.594, 6.968], [-2.246, 2.6, 8.468], [-3.945, 5.158, 8.541], [-7.707, 10.309, 8.598], [-5.985, 8.135, 8.645], [0.18, 2.099, 8.812], [-3.613, 7.486, 8.88], [-1.587, 4.853, 9.186], [-7.889, 6.726, 9.199], [-0.18, 3.774, 10.756], [-6.478, 5.608, 10.799], [-2.108, 6.535, 10.774], [-8.419, 8.347, 10.836], [-4.095, 5.265, 11.138], [2.194, 3.496, 11.153], [-2.189, 2.562, 11.164], [-5.964, 7.943, 11.206], [-2.643, 4.224, 12.89], [-4.536, 6.892, 12.908], [-6.418, 9.577, 12.918], [-0.774, 1.572, 12.903], [-2.128, 6.53, 13.257], [-6.526, 5.637, 13.292], [-8.43, 8.319, 13.275], [-0.245, 3.873, 13.271], [-0.697, 5.514, 15.027], [-5.095, 4.61, 15.038], [-6.981, 7.282, 15.024], [1.197, 2.851, 15.007], [-2.703, 4.255, 15.376], [-4.574, 6.914, 15.399], [-6.466, 9.583, 15.38], [-0.809, 1.592, 15.368], [-1.273, 3.215, 17.129], [-3.153, 5.888, 17.17], [-5.028, 8.551, 17.155], [-9.434, 7.677, 17.107], [-0.761, 5.514, 17.493], [-5.152, 4.636, 17.523], [-7.026, 7.293, 17.491], [1.147, 2.856, 17.458]]}}, {"contact_face": "(10-10)", "contact_strains_percent": [4.9, -0.3], "area_angstrom2": 53.8, "formula": "C156Mo25P24", "electron_barrier_eV": 4.43, "hole_barrier_eV": 0.87, "interface_energy_J_per_m2": 4.56, "k_mesh": [4, 4, 1], "largest_force_eV_per_angstrom": 0.31, "relaxation_settled": true, "thickest_mixed_layer_angstrom": 0.0, "contact_atoms": 49, "contact_atoms_over_3.6_angstrom_from_the_semiconductors": 30, "structure_from_the_learned_potential": {"lattice_angstrom": [[0.0, 7.121, 0.0], [-7.553, 0.0, 0.0], [-0.718, 2.263, 30.301]], "species": ["P", "P", "P", "P", "P", "Mo", "Mo", "Mo", "P", "P", "Mo", "Mo", "P", "P", "C", "C", "C", "C", "C", "C", "C", "C", "C", "C", "C", "C", "C", "C", "C", "C", "C", "C", "C", "C", "C", "C", "C", "C", "C", "C", "C", "C", "C", "C", "C", "C", "C", "C", "C", "C", "C", "C", "C", "C", "C", "C", "C", "C", "C", "C", "C", "C", "C", "C", "C", "C", "C", "C", "C", "C", "C", "C", "C", "C", "C", "C", "C", "C", "C", "C", "C", "C", "C", "C", "C", "C", "C", "C", "C", "C", "C", "C", "C", "C", "C", "C", "C", "C", "C", "C", "C", "C", "C", "C", "C", "C", "C", "C", "C", "C", "C", "C", "C", "C", "C", "C", "C", "C", "C", "C", "C", "C", "C", "C", "C", "C", "C", "C", "C", "C", "C", "C", "C", "C", "C", "C", "C", "C", "C", "C", "C", "C", "C", "C", "C", "C", "C", "C", "C", "C", "C", "C", "C", "C", "C", "C", "C", "C", "C", "C", "C", "C", "C", "C", "C", "C", "C", "C", "C", "C", "Mo", "Mo", "Mo", "Mo", "Mo", "P", "P", "P", "P", "P", "Mo", "Mo", "Mo", "Mo", "Mo", "P", "P", "P", "P", "P", "Mo", "Mo", "Mo", "Mo", "Mo", "P", "P", "P", "P", "P", "Mo", "Mo", "Mo", "Mo", "Mo"], "cartesian_positions_angstrom": [[-4.698, 4.808, -12.384], [-1.751, 6.168, -12.404], [-6.25, 0.64, -12.25], [-0.251, 3.297, -12.266], [-3.336, 1.947, -12.197], [-5.293, 6.314, -10.632], [-1.197, 4.693, -10.563], [-2.49, 0.35, -10.542], [-6.32, 4.267, -9.954], [-0.064, 6.682, -9.879], [-4.866, 1.965, -9.886], [-0.141, 2.051, -9.864], [-2.535, 2.787, -9.784], [-3.38, 5.328, -9.739], [-5.062, 0.089, -8.278], [-2.518, 0.146, -8.193], [-1.23, 4.362, -8.18], [-3.809, 0.927, -8.176], [-6.3, 0.974, -8.162], [-6.294, 4.272, -8.153], [0.002, 0.089, -8.144], [-3.732, 4.41, -8.145], [-4.991, 3.479, -8.152], [-1.23, 0.949, -8.124], [-0.019, 3.446, -8.1], [-2.49, 3.53, -8.103], [-5.046, 6.222, -7.005], [-2.511, 6.244, -6.985], [-6.292, 5.328, -6.985], [-1.244, 5.354, -6.983], [-7.537, 6.218, -6.952], [-3.77, 5.362, -6.958], [-3.777, 1.78, -6.885], [-6.283, 1.794, -6.882], [-5.011, 2.66, -6.878], [-2.521, 2.657, -6.879], [-1.265, 1.788, -6.869], [-0.004, 2.638, -6.841], [-5.035, 7.117, -5.686], [-2.502, 7.112, -5.669], [-6.288, 4.453, -5.671], [-1.259, 4.462, -5.666], [0.016, 7.103, -5.66], [-3.777, 4.467, -5.664], [-6.288, 0.88, -5.655], [-3.766, 0.868, -5.658], [-0.001, 3.576, -5.641], [-5.027, 3.574, -5.648], [-2.52, 3.577, -5.655], [-1.247, 0.872, -5.644], [-5.031, 6.227, -4.416], [-1.256, 5.344, -4.408], [0.007, 6.219, -4.4], [-6.285, 5.341, -4.409], [-3.775, 5.342, -4.406], [-2.517, 6.22, -4.404], [-6.295, 1.778, -4.398], [-5.033, 2.667, -4.4], [-7.553, 2.673, -4.392], [-2.518, 2.673, -4.399], [-3.774, 1.776, -4.4], [-1.257, 1.779, -4.394], [0.0, 0.0, -3.147], [-1.259, 4.451, -3.147], [0.0, 3.561, -3.147], [-1.259, 0.89, -3.147], [-5.036, 0.0, -3.147], [-6.294, 4.451, -3.147], [-5.036, 3.561, -3.147], [-6.294, 0.89, -3.147], [-2.518, 0.0, -3.147], [-3.777, 4.451, -3.147], [-2.518, 3.561, -3.147], [-3.777, 0.89, -3.147], [-6.294, 1.78, -1.888], [0.0, 6.231, -1.888], [-6.294, 5.341, -1.888], [0.0, 2.67, -1.888], [-3.777, 1.78, -1.888], [-5.036, 6.231, -1.888], [-3.777, 5.341, -1.888], [-5.036, 2.67, -1.888], [-1.259, 1.78, -1.888], [-2.518, 6.231, -1.888], [-1.259, 5.341, -1.888], [-2.518, 2.67, -1.888], [-5.036, 3.561, -0.629], [-6.294, 0.89, -0.629], [-5.036, 0.0, -0.629], [-6.294, 4.451, -0.629], [-2.518, 3.561, -0.629], [-3.777, 0.89, -0.629], [-2.518, 0.0, -0.629], [-3.777, 4.451, -0.629], [0.0, 3.561, -0.629], [-1.259, 0.89, -0.629], [0.0, 0.0, -0.629], [-1.259, 4.451, -0.629], [-3.777, 5.341, 0.629], [-5.036, 2.67, 0.629], [-3.777, 1.78, 0.629], [-5.036, 6.231, 0.629], [-1.259, 5.341, 0.629], [-2.518, 2.67, 0.629], [-1.259, 1.78, 0.629], [-2.518, 6.231, 0.629], [-6.294, 5.341, 0.629], [-7.553, 2.67, 0.629], [-6.294, 1.78, 0.629], [-7.553, 6.231, 0.629], [-2.518, 0.0, 1.888], [-3.777, 4.451, 1.888], [-2.518, 3.561, 1.888], [-3.777, 0.89, 1.888], [0.0, 0.0, 1.888], [-1.259, 4.451, 1.888], [0.0, 3.561, 1.888], [-1.259, 0.89, 1.888], [-5.036, 0.0, 1.888], [-6.294, 4.451, 1.888], [-5.036, 3.561, 1.888], [-6.294, 0.89, 1.888], [-1.259, 1.78, 3.147], [-2.518, 6.231, 3.147], [-1.259, 5.341, 3.147], [-2.518, 2.67, 3.147], [-6.294, 1.78, 3.147], [-7.553, 6.231, 3.147], [-6.294, 5.341, 3.147], [-7.553, 2.67, 3.147], [-3.777, 1.78, 3.147], [-5.036, 6.231, 3.147], [-3.777, 5.341, 3.147], [-5.036, 2.67, 3.147], [-3.776, 0.892, 4.389], [-2.525, 3.571, 4.391], [-3.785, 4.456, 4.396], [-2.518, -0.001, 4.401], [-1.264, 0.901, 4.402], [-5.036, 3.553, 4.399], [-6.3, 0.886, 4.402], [-6.285, 4.449, 4.416], [-5.038, 0.005, 4.401], [-7.544, 3.563, 4.409], [-1.261, 4.45, 4.409], [-7.562, -0.001, 4.409], [-3.782, 1.787, 5.639], [-2.534, 2.684, 5.647], [-5.036, 2.642, 5.659], [-3.789, 5.364, 5.656], [-2.533, 6.213, 5.67], [-1.267, 1.831, 5.674], [-7.531, 2.638, 5.679], [-5.029, 6.237, 5.671], [-6.289, 1.755, 5.683], [-1.261, 5.356, 5.69], [-0.002, 6.206, 5.697], [-6.279, 5.359, 5.703], [-1.282, 0.837, 6.79], [-7.543, 3.591, 6.844], [-2.514, 0.069, 6.841], [-1.237, 4.385, 6.878], [-4.973, 3.554, 6.88], [-0.065, 0.057, 6.884], [-2.529, 3.599, 6.892], [-3.788, 4.446, 6.889], [-3.757, 0.925, 6.908], [-6.31, 0.828, 6.932], [-6.268, 4.374, 6.926], [-5.016, 0.012, 6.947], [-3.585, 2.658, 8.578], [-4.689, 5.613, 8.667], [-1.459, 7.109, 8.719], [-0.213, 4.24, 8.802], [-6.286, 1.364, 8.979], [-2.478, 4.912, 9.613], [-3.978, 0.584, 9.666], [-0.954, 2.09, 9.682], [-6.926, 6.324, 9.722], [-5.531, 3.501, 9.729], [-3.186, 6.334, 11.525], [-1.707, 3.502, 11.533], [-4.715, 2.06, 11.553], [-0.175, 0.649, 11.566], [-6.214, 4.918, 11.582], [-3.944, 4.197, 12.451], [-5.453, 7.052, 12.463], [-0.941, 5.632, 12.451], [-6.986, 2.779, 12.46], [-2.439, 1.354, 12.442], [-1.696, 7.047, 14.313], [-3.193, 2.772, 14.31], [-6.22, 1.361, 14.312], [-4.709, 5.625, 14.308], [-0.177, 4.208, 14.307], [-2.434, 4.887, 15.223], [-3.956, 0.639, 15.204], [-6.998, 6.362, 15.229], [-5.463, 3.499, 15.216], [-0.916, 2.063, 15.248], [-0.154, 0.652, 17.107], [-1.71, 3.461, 17.104], [-4.711, 2.075, 17.044], [-3.201, 6.302, 17.03], [-6.192, 4.941, 17.05]]}, "structure_relaxed_in_r2scan": {"lattice_angstrom": [[0.0, 7.121, 0.0], [-7.553, 0.0, 0.0], [-0.796, 2.294, 30.265]], "species": ["P", "P", "P", "P", "P", "Mo", "Mo", "Mo", "P", "P", "Mo", "Mo", "P", "P", "C", "C", "C", "C", "C", "C", "C", "C", "C", "C", "C", "C", "C", "C", "C", "C", "C", "C", "C", "C", "C", "C", "C", "C", "C", "C", "C", "C", "C", "C", "C", "C", "C", "C", "C", "C", "C", "C", "C", "C", "C", "C", "C", "C", "C", "C", "C", "C", "C", "C", "C", "C", "C", "C", "C", "C", "C", "C", "C", "C", "C", "C", "C", "C", "C", "C", "C", "C", "C", "C", "C", "C", "C", "C", "C", "C", "C", "C", "C", "C", "C", "C", "C", "C", "C", "C", "C", "C", "C", "C", "C", "C", "C", "C", "C", "C", "C", "C", "C", "C", "C", "C", "C", "C", "C", "C", "C", "C", "C", "C", "C", "C", "C", "C", "C", "C", "C", "C", "C", "C", "C", "C", "C", "C", "C", "C", "C", "C", "C", "C", "C", "C", "C", "C", "C", "C", "C", "C", "C", "C", "C", "C", "C", "C", "C", "C", "C", "C", "C", "C", "C", "C", "C", "C", "C", "C", "Mo", "Mo", "Mo", "Mo", "Mo", "P", "P", "P", "P", "P", "Mo", "Mo", "Mo", "Mo", "Mo", "P", "P", "P", "P", "P", "Mo", "Mo", "Mo", "Mo", "Mo", "P", "P", "P", "P", "P", "Mo", "Mo", "Mo", "Mo", "Mo"], "cartesian_positions_angstrom": [[-4.675, 4.91, -12.342], [-1.676, 6.266, -12.391], [-6.209, 0.712, -12.284], [-0.224, 3.409, -12.285], [-3.29, 2.06, -12.176], [-5.278, 6.435, -10.598], [-1.169, 4.766, -10.546], [-2.471, 0.424, -10.564], [-6.288, 4.342, -9.938], [-0.05, 6.722, -9.873], [-4.89, 2.087, -9.938], [-0.069, 2.09, -9.916], [-2.561, 2.857, -9.809], [-3.361, 5.486, -9.648], [-5.066, 0.069, -8.236], [-2.556, 0.137, -8.214], [-1.229, 4.379, -8.196], [-3.837, 0.933, -8.178], [-6.308, 0.967, -8.162], [-6.299, 4.298, -8.14], [-0.003, 0.076, -8.13], [-3.738, 4.419, -8.124], [-4.987, 3.498, -8.142], [-1.241, 0.94, -8.133], [-0.022, 3.466, -8.113], [-2.493, 3.554, -8.1], [-5.044, 6.227, -6.985], [-2.52, 6.252, -6.976], [-6.292, 5.332, -6.973], [-1.255, 5.354, -6.985], [-7.548, 6.221, -6.95], [-3.771, 5.359, -6.934], [-3.79, 1.792, -6.899], [-6.289, 1.796, -6.892], [-5.023, 2.664, -6.88], [-2.522, 2.658, -6.887], [-1.266, 1.795, -6.882], [-0.008, 2.644, -6.867], [-5.042, 7.111, -5.678], [-2.517, 7.116, -5.672], [-6.298, 4.451, -5.675], [-1.258, 4.459, -5.674], [0.004, 7.111, -5.667], [-3.778, 4.461, -5.656], [-6.29, 0.884, -5.658], [-3.779, 0.874, -5.671], [-0.005, 3.562, -5.648], [-5.034, 3.57, -5.651], [-2.519, 3.571, -5.655], [-1.264, 0.876, -5.657], [-5.038, 6.226, -4.41], [-1.256, 5.347, -4.412], [0.005, 6.227, -4.408], [-6.293, 5.338, -4.413], [-3.778, 5.344, -4.406], [-2.518, 6.224, -4.407], [-6.292, 1.782, -4.4], [-5.031, 2.669, -4.4], [-7.557, 2.666, -4.394], [-2.518, 2.672, -4.401], [-3.774, 1.775, -4.408], [-1.263, 1.777, -4.402], [0.0, 0.0, -3.147], [-1.259, 4.451, -3.147], [0.0, 3.561, -3.147], [-1.259, 0.89, -3.147], [-5.036, 0.0, -3.147], [-6.294, 4.451, -3.147], [-5.036, 3.561, -3.147], [-6.294, 0.89, -3.147], [-2.518, 0.0, -3.147], [-3.777, 4.451, -3.147], [-2.518, 3.561, -3.147], [-3.777, 0.89, -3.147], [-6.294, 1.78, -1.888], [0.0, 6.231, -1.888], [-6.294, 5.341, -1.888], [0.0, 2.67, -1.888], [-3.777, 1.78, -1.888], [-5.036, 6.231, -1.888], [-3.777, 5.341, -1.888], [-5.036, 2.67, -1.888], [-1.259, 1.78, -1.888], [-2.518, 6.231, -1.888], [-1.259, 5.341, -1.888], [-2.518, 2.67, -1.888], [-5.036, 3.561, -0.629], [-6.294, 0.89, -0.629], [-5.036, 0.0, -0.629], [-6.294, 4.451, -0.629], [-2.518, 3.561, -0.629], [-3.777, 0.89, -0.629], [-2.518, 0.0, -0.629], [-3.777, 4.451, -0.629], [0.0, 3.561, -0.629], [-1.259, 0.89, -0.629], [0.0, 0.0, -0.629], [-1.259, 4.451, -0.629], [-3.777, 5.341, 0.629], [-5.036, 2.67, 0.629], [-3.777, 1.78, 0.629], [-5.036, 6.231, 0.629], [-1.259, 5.341, 0.629], [-2.518, 2.67, 0.629], [-1.259, 1.78, 0.629], [-2.518, 6.231, 0.629], [-6.294, 5.341, 0.629], [-7.553, 2.67, 0.629], [-6.294, 1.78, 0.629], [-7.553, 6.231, 0.629], [-2.518, 0.0, 1.888], [-3.777, 4.451, 1.888], [-2.518, 3.561, 1.888], [-3.777, 0.89, 1.888], [0.0, 0.0, 1.888], [-1.259, 4.451, 1.888], [0.0, 3.561, 1.888], [-1.259, 0.89, 1.888], [-5.036, 0.0, 1.888], [-6.294, 4.451, 1.888], [-5.036, 3.561, 1.888], [-6.294, 0.89, 1.888], [-1.259, 1.78, 3.147], [-2.518, 6.231, 3.147], [-1.259, 5.341, 3.147], [-2.518, 2.67, 3.147], [-6.294, 1.78, 3.147], [-7.553, 6.231, 3.147], [-6.294, 5.341, 3.147], [-7.553, 2.67, 3.147], [-3.777, 1.78, 3.147], [-5.036, 6.231, 3.147], [-3.777, 5.341, 3.147], [-5.036, 2.67, 3.147], [-3.77, 0.888, 4.396], [-2.52, 3.566, 4.396], [-3.779, 4.45, 4.409], [-2.517, -0.005, 4.403], [-1.26, 0.894, 4.407], [-5.039, 3.562, 4.398], [-6.3, 0.877, 4.411], [-6.291, 4.452, 4.416], [-5.034, 0.005, 4.403], [-7.546, 3.564, 4.41], [-1.26, 4.447, 4.408], [-7.56, -0.005, 4.416], [-3.782, 1.797, 5.64], [-2.531, 2.686, 5.652], [-5.041, 2.646, 5.657], [-3.786, 5.362, 5.658], [-2.527, 6.206, 5.686], [-1.268, 1.832, 5.677], [-7.539, 2.647, 5.688], [-5.025, 6.245, 5.672], [-6.294, 1.764, 5.678], [-1.258, 5.342, 5.682], [-0.002, 6.198, 5.702], [-6.275, 5.354, 5.699], [-1.282, 0.838, 6.78], [-7.527, 3.596, 6.852], [-2.521, 0.071, 6.817], [-1.234, 4.381, 6.87], [-5.0, 3.555, 6.849], [-0.06, 0.06, 6.846], [-2.525, 3.605, 6.863], [-3.794, 4.428, 6.91], [-3.762, 0.932, 6.875], [-6.314, 0.826, 6.935], [-6.258, 4.411, 6.925], [-5.01, 0.022, 6.94], [-3.57, 2.787, 8.578], [-4.713, 5.717, 8.698], [-1.558, 7.211, 8.749], [-0.293, 4.307, 8.82], [-6.345, 1.554, 8.952], [-2.518, 5.042, 9.591], [-4.032, 0.737, 9.644], [-1.005, 2.17, 9.667], [-6.98, 6.444, 9.668], [-5.529, 3.628, 9.735], [-3.226, 6.452, 11.512], [-1.729, 3.612, 11.533], [-4.712, 2.175, 11.555], [-0.194, 0.765, 11.564], [-6.247, 5.051, 11.553], [-3.967, 4.32, 12.432], [-5.477, 7.172, 12.432], [-0.974, 5.754, 12.42], [-7.005, 2.906, 12.422], [-2.46, 1.47, 12.427], [-1.736, 7.159, 14.292], [-3.232, 2.892, 14.294], [-6.251, 1.482, 14.273], [-4.746, 5.744, 14.291], [-0.21, 4.324, 14.279], [-2.472, 5.007, 15.188], [-4.007, 0.764, 15.185], [-7.031, 6.481, 15.188], [-5.495, 3.616, 15.184], [-0.952, 2.175, 15.207], [-0.189, 0.757, 17.072], [-1.726, 3.591, 17.069], [-4.738, 2.212, 17.047], [-3.228, 6.433, 17.002], [-6.215, 5.056, 17.036]]}}, {"contact_face": "(10-11)", "contact_strains_percent": [2.9, -4.7], "area_angstrom2": 53.8, "formula": "C168Mo27P27", "electron_barrier_eV": 4.26, "hole_barrier_eV": 1.04, "interface_energy_J_per_m2": 4.63, "k_mesh": [4, 4, 1], "largest_force_eV_per_angstrom": 0.26, "relaxation_settled": true, "thickest_mixed_layer_angstrom": 0.0, "contact_atoms": 54, "contact_atoms_over_3.6_angstrom_from_the_semiconductors": 40, "structure_from_the_learned_potential": {"lattice_angstrom": [[5.035, 3.561, 0.0], [-5.035, 7.121, 0.0], [-0.063, 3.738, 32.559]], "species": ["P", "P", "P", "P", "Mo", "Mo", "Mo", "Mo", "P", "Mo", "P", "P", "Mo", "Mo", "P", "C", "C", "C", "C", "C", "C", "C", "C", "C", "C", "C", "C", "C", "C", "C", "C", "C", "C", "C", "C", "C", "C", "C", "C", "C", "C", "C", "C", "C", "C", "C", "C", "C", "C", "C", "C", "C", "C", "C", "C", "C", "C", "C", "C", "C", "C", "C", "C", "C", "C", "C", "C", "C", "C", "C", "C", "C", "C", "C", "C", "C", "C", "C", "C", "C", "C", "C", "C", "C", "C", "C", "C", "C", "C", "C", "C", "C", "C", "C", "C", "C", "C", "C", "C", "C", "C", "C", "C", "C", "C", "C", "C", "C", "C", "C", "C", "C", "C", "C", "C", "C", "C", "C", "C", "C", "C", "C", "C", "C", "C", "C", "C", "C", "C", "C", "C", "C", "C", "C", "C", "C", "C", "C", "C", "C", "C", "C", "C", "C", "C", "C", "C", "C", "C", "C", "C", "C", "C", "C", "C", "C", "C", "C", "C", "C", "C", "C", "C", "C", "C", "C", "C", "C", "C", "C", "C", "C", "C", "C", "C", "C", "C", "C", "C", "C", "C", "C", "C", "P", "Mo", "P", "P", "Mo", "Mo", "Mo", "P", "P", "P", "P", "Mo", "Mo", "Mo", "Mo", "P", "P", "P", "P", "Mo", "Mo", "Mo", "Mo", "P", "P", "P", "P", "Mo", "Mo", "Mo", "Mo", "P", "P", "P", "P", "Mo", "Mo", "Mo", "Mo"], "cartesian_positions_angstrom": [[-2.524, 7.292, -12.344], [1.211, 4.655, -12.18], [-0.027, 9.028, -12.197], [-1.316, 2.874, -12.189], [3.557, 4.006, -11.985], [1.083, 2.249, -11.974], [-2.767, 4.926, -11.902], [-0.194, 6.57, -11.73], [0.127, 0.87, -10.304], [-2.581, 7.459, -9.996], [2.711, 2.759, -10.011], [-1.432, 5.292, -9.942], [0.022, 9.169, -9.841], [-1.387, 2.676, -9.825], [0.994, 5.971, -9.559], [2.5, 3.648, -8.298], [1.182, 4.459, -8.25], [-1.206, 7.908, -8.21], [-0.058, 3.582, -8.193], [3.767, 4.512, -8.193], [-1.276, 4.458, -8.164], [0.109, 7.091, -8.148], [-0.016, 10.679, -8.157], [1.256, 8.055, -8.137], [-2.526, 3.642, -8.121], [-3.745, 7.913, -8.106], [-2.512, 7.131, -8.004], [2.51, 2.678, -6.997], [1.255, 1.811, -6.973], [-1.255, 8.904, -6.958], [-0.011, 2.682, -6.944], [1.258, 5.33, -6.922], [-1.267, 1.796, -6.924], [2.513, 6.241, -6.91], [-1.246, 5.362, -6.895], [-3.785, 5.356, -6.896], [-0.013, 9.792, -6.909], [0.029, 6.217, -6.895], [-2.506, 6.201, -6.873], [2.525, 3.561, -5.69], [1.264, 4.435, -5.673], [-1.269, 8.012, -5.669], [3.776, 4.458, -5.661], [-0.0, 3.554, -5.664], [1.256, 0.9, -5.668], [-1.258, 4.438, -5.653], [-0.005, 0.005, -5.658], [-2.532, 3.562, -5.644], [-0.003, 7.122, -5.647], [1.248, 8.02, -5.645], [-2.523, 7.124, -5.637], [2.522, 2.668, -4.419], [-1.255, 8.908, -4.409], [1.262, 1.784, -4.412], [1.256, 5.34, -4.407], [0.004, 2.667, -4.406], [0.001, 9.8, -4.399], [3.774, 5.345, -4.4], [-0.006, 6.229, -4.4], [2.514, 6.228, -4.398], [-1.265, 5.345, -4.4], [-2.524, 6.236, -4.392], [-3.78, 5.345, -4.394], [-2.518, 7.121, -3.147], [1.259, 8.011, -3.147], [2.518, 3.561, -3.147], [-3.777, 8.011, -3.147], [0.0, 3.561, -3.147], [3.777, 4.451, -3.147], [0.0, 7.121, -3.147], [-1.259, 4.451, -3.147], [0.0, 0.0, -3.147], [-1.259, 8.011, -3.147], [-2.518, 3.561, -3.147], [1.259, 4.451, -3.147], [-1.259, 8.902, -1.888], [-2.518, 6.231, -1.888], [3.777, 5.341, -1.888], [2.518, 2.67, -1.888], [1.259, 5.341, -1.888], [0.0, 2.67, -1.888], [-3.777, 5.341, -1.888], [0.0, 6.231, -1.888], [1.259, 1.78, -1.888], [0.0, 9.792, -1.888], [-1.259, 5.341, -1.888], [2.518, 6.231, -1.888], [0.0, 0.0, -0.629], [-1.259, 8.011, -0.629], [0.0, 3.561, -0.629], [3.777, 4.451, -0.629], [-2.518, 3.561, -0.629], [1.259, 4.451, -0.629], [-2.518, 7.121, -0.629], [1.259, 8.011, -0.629], [2.518, 3.561, -0.629], [1.259, 0.89, -0.629], [0.0, 7.121, -0.629], [-1.259, 4.451, -0.629], [1.259, 1.78, 0.629], [0.0, 9.792, 0.629], [1.259, 5.341, 0.629], [0.0, 2.67, 0.629], [-1.259, 5.341, 0.629], [2.518, 6.231, 0.629], [-1.259, 8.902, 0.629], [-2.518, 6.231, 0.629], [-1.259, 1.78, 0.629], [2.518, 2.67, 0.629], [-3.777, 5.341, 0.629], [0.0, 6.231, 0.629], [2.518, 3.561, 1.888], [1.259, 0.89, 1.888], [-2.518, 3.561, 1.888], [1.259, 4.451, 1.888], [0.0, 7.121, 1.888], [-1.259, 4.451, 1.888], [0.0, 0.0, 1.888], [-1.259, 8.011, 1.888], [0.0, 3.561, 1.888], [3.777, 4.451, 1.888], [-2.518, 7.121, 1.888], [1.259, 8.011, 1.888], [-1.259, 1.78, 3.147], [2.518, 2.67, 3.147], [-1.259, 5.341, 3.147], [2.518, 6.231, 3.147], [-3.777, 5.341, 3.147], [0.0, 6.231, 3.147], [1.259, 1.78, 3.147], [0.0, 9.792, 3.147], [1.259, 5.341, 3.147], [0.0, 2.67, 3.147], [-1.259, 8.902, 3.147], [-2.518, 6.231, 3.147], [0.003, 7.117, 4.404], [-0.001, -0.009, 4.407], [1.268, 4.454, 4.401], [0.004, 3.564, 4.406], [1.269, 8.004, 4.398], [2.522, 3.555, 4.403], [-2.514, 7.116, 4.41], [3.779, 4.448, 4.408], [1.259, 0.883, 4.403], [-1.256, 8.007, 4.405], [-2.504, 3.552, 4.416], [-1.257, 4.455, 4.415], [-3.772, 5.332, 5.658], [2.517, 2.671, 5.66], [0.004, 6.224, 5.661], [0.007, 2.679, 5.658], [-0.002, 9.782, 5.668], [-1.267, 8.89, 5.663], [1.266, 5.34, 5.665], [1.263, 1.775, 5.661], [-1.248, 1.785, 5.666], [2.528, 6.231, 5.678], [-2.514, 6.223, 5.678], [-1.254, 5.335, 5.694], [1.262, 8.0, 6.908], [0.011, 7.115, 6.906], [2.524, 3.582, 6.913], [-3.773, 7.987, 6.912], [3.795, 4.45, 6.927], [0.016, 3.59, 6.915], [0.007, 0.013, 6.933], [1.271, 4.454, 6.92], [-1.269, 7.98, 6.945], [-2.505, 3.581, 6.961], [-2.539, 7.097, 6.965], [-1.245, 4.478, 6.99], [-1.281, 8.957, 8.101], [0.058, 2.668, 8.11], [2.496, 2.632, 8.121], [-0.014, 9.743, 8.132], [2.527, 6.175, 8.154], [-1.217, 1.83, 8.154], [1.215, 8.878, 8.162], [1.258, 1.778, 8.155], [0.056, 6.276, 8.188], [1.285, 5.315, 8.192], [-2.585, 6.239, 8.285], [-1.26, 5.45, 8.294], [0.583, 7.587, 9.495], [1.239, 3.509, 9.747], [3.901, 4.449, 9.782], [-1.025, 4.557, 9.908], [-3.733, 7.476, 9.958], [-1.24, 9.16, 10.176], [2.44, 6.347, 10.328], [-2.099, 7.572, 11.759], [0.519, 9.508, 11.79], [-0.736, 3.122, 11.844], [1.576, 4.875, 11.905], [-2.175, 5.15, 12.125], [0.289, 7.019, 12.201], [1.545, 2.472, 12.266], [4.022, 4.31, 12.286], [0.622, 1.101, 14.005], [3.151, 2.882, 14.004], [-0.638, 5.606, 13.934], [1.891, 7.353, 13.942], [-2.068, 7.591, 14.306], [0.466, 9.359, 14.296], [1.704, 4.916, 14.342], [-0.797, 3.147, 14.321], [-2.98, 6.213, 16.085], [-0.461, 7.992, 16.091], [0.798, 3.538, 16.098], [3.33, 5.316, 16.081], [-0.638, 5.576, 16.411], [1.888, 7.34, 16.405], [3.152, 2.892, 16.439], [0.63, 1.114, 16.446], [-1.553, 4.191, 18.174], [0.975, 5.966, 18.187], [-2.792, 8.629, 18.232], [-0.27, 10.399, 18.257], [0.779, 3.539, 18.516], [3.348, 5.311, 18.509], [-0.452, 7.995, 18.547], [-2.976, 6.214, 18.541]]}, "structure_relaxed_in_r2scan": {"lattice_angstrom": [[5.035, 3.561, 0.0], [-5.035, 7.121, 0.0], [-0.087, 3.778, 32.562]], "species": ["P", "P", "P", "P", "Mo", "Mo", "Mo", "Mo", "P", "Mo", "P", "P", "Mo", "Mo", "P", "C", "C", "C", "C", "C", "C", "C", "C", "C", "C", "C", "C", "C", "C", "C", "C", "C", "C", "C", "C", "C", "C", "C", "C", "C", "C", "C", "C", "C", "C", "C", "C", "C", "C", "C", "C", "C", "C", "C", "C", "C", "C", "C", "C", "C", "C", "C", "C", "C", "C", "C", "C", "C", "C", "C", "C", "C", "C", "C", "C", "C", "C", "C", "C", "C", "C", "C", "C", "C", "C", "C", "C", "C", "C", "C", "C", "C", "C", "C", "C", "C", "C", "C", "C", "C", "C", "C", "C", "C", "C", "C", "C", "C", "C", "C", "C", "C", "C", "C", "C", "C", "C", "C", "C", "C", "C", "C", "C", "C", "C", "C", "C", "C", "C", "C", "C", "C", "C", "C", "C", "C", "C", "C", "C", "C", "C", "C", "C", "C", "C", "C", "C", "C", "C", "C", "C", "C", "C", "C", "C", "C", "C", "C", "C", "C", "C", "C", "C", "C", "C", "C", "C", "C", "C", "C", "C", "C", "C", "C", "C", "C", "C", "C", "C", "C", "C", "C", "C", "P", "Mo", "P", "P", "Mo", "Mo", "Mo", "P", "P", "P", "P", "Mo", "Mo", "Mo", "Mo", "P", "P", "P", "P", "Mo", "Mo", "Mo", "Mo", "P", "P", "P", "P", "Mo", "Mo", "Mo", "Mo", "P", "P", "P", "P", "Mo", "Mo", "Mo", "Mo"], "cartesian_positions_angstrom": [[-2.505, 7.201, -12.334], [1.227, 4.584, -12.193], [-0.003, 8.961, -12.173], [-1.281, 2.822, -12.199], [3.619, 3.97, -11.961], [1.083, 2.188, -11.975], [-2.75, 4.83, -11.91], [-0.18, 6.498, -11.784], [0.198, 0.893, -10.205], [-2.479, 7.552, -9.994], [2.76, 2.794, -9.982], [-1.408, 5.279, -9.97], [0.044, 9.159, -9.817], [-1.377, 2.653, -9.838], [1.034, 5.944, -9.515], [2.51, 3.655, -8.294], [1.19, 4.455, -8.25], [-1.193, 7.909, -8.189], [-0.058, 3.571, -8.2], [3.772, 4.51, -8.189], [-1.274, 4.44, -8.163], [0.11, 7.073, -8.129], [-0.018, 10.679, -8.139], [1.246, 8.056, -8.142], [-2.533, 3.631, -8.13], [-3.752, 7.92, -8.108], [-2.519, 7.123, -8.026], [2.518, 2.682, -7.002], [1.261, 1.812, -6.978], [-1.251, 8.899, -6.964], [-0.007, 2.682, -6.954], [1.254, 5.33, -6.917], [-1.262, 1.8, -6.926], [2.514, 6.236, -6.918], [-1.249, 5.354, -6.905], [-3.786, 5.352, -6.896], [-0.015, 9.789, -6.907], [0.02, 6.208, -6.893], [-2.508, 6.194, -6.895], [2.522, 3.555, -5.691], [1.268, 4.439, -5.673], [-1.261, 8.014, -5.672], [3.772, 4.453, -5.67], [0.006, 3.557, -5.668], [1.259, 0.895, -5.677], [-1.252, 4.44, -5.661], [-0.007, 0.004, -5.661], [-2.521, 3.563, -5.654], [0.006, 7.124, -5.652], [1.259, 8.018, -5.647], [-2.515, 7.126, -5.653], [2.514, 2.663, -4.418], [-1.26, 8.907, -4.41], [1.253, 1.779, -4.415], [1.266, 5.338, -4.407], [-0.002, 2.669, -4.408], [0.002, 9.794, -4.4], [3.776, 5.337, -4.407], [0.004, 6.231, -4.403], [2.523, 6.231, -4.404], [-1.254, 5.344, -4.403], [-2.516, 6.234, -4.4], [-3.774, 5.345, -4.396], [-2.518, 7.121, -3.147], [1.259, 8.011, -3.147], [2.518, 3.561, -3.147], [-3.777, 8.011, -3.147], [0.0, 3.561, -3.147], [3.777, 4.451, -3.147], [0.0, 7.121, -3.147], [-1.259, 4.451, -3.147], [0.0, 0.0, -3.147], [-1.259, 8.011, -3.147], [-2.518, 3.561, -3.147], [1.259, 4.451, -3.147], [-1.259, 8.902, -1.888], [-2.518, 6.231, -1.888], [3.777, 5.341, -1.888], [2.518, 2.67, -1.888], [1.259, 5.341, -1.888], [0.0, 2.67, -1.888], [-3.777, 5.341, -1.888], [0.0, 6.231, -1.888], [1.259, 1.78, -1.888], [0.0, 9.792, -1.888], [-1.259, 5.341, -1.888], [2.518, 6.231, -1.888], [0.0, 0.0, -0.629], [-1.259, 8.011, -0.629], [0.0, 3.561, -0.629], [3.777, 4.451, -0.629], [-2.518, 3.561, -0.629], [1.259, 4.451, -0.629], [-2.518, 7.121, -0.629], [1.259, 8.011, -0.629], [2.518, 3.561, -0.629], [1.259, 0.89, -0.629], [0.0, 7.121, -0.629], [-1.259, 4.451, -0.629], [1.259, 1.78, 0.629], [0.0, 9.792, 0.629], [1.259, 5.341, 0.629], [0.0, 2.67, 0.629], [-1.259, 5.341, 0.629], [2.518, 6.231, 0.629], [-1.259, 8.902, 0.629], [-2.518, 6.231, 0.629], [-1.259, 1.78, 0.629], [2.518, 2.67, 0.629], [-3.777, 5.341, 0.629], [0.0, 6.231, 0.629], [2.518, 3.561, 1.888], [1.259, 0.89, 1.888], [-2.518, 3.561, 1.888], [1.259, 4.451, 1.888], [0.0, 7.121, 1.888], [-1.259, 4.451, 1.888], [0.0, 0.0, 1.888], [-1.259, 8.011, 1.888], [0.0, 3.561, 1.888], [3.777, 4.451, 1.888], [-2.518, 7.121, 1.888], [1.259, 8.011, 1.888], [-1.259, 1.78, 3.147], [2.518, 2.67, 3.147], [-1.259, 5.341, 3.147], [2.518, 6.231, 3.147], [-3.777, 5.341, 3.147], [0.0, 6.231, 3.147], [1.259, 1.78, 3.147], [0.0, 9.792, 3.147], [1.259, 5.341, 3.147], [0.0, 2.67, 3.147], [-1.259, 8.902, 3.147], [-2.518, 6.231, 3.147], [-0.001, 7.118, 4.403], [-0.005, 0.0, 4.403], [1.259, 4.456, 4.407], [-0.0, 3.563, 4.407], [1.26, 8.009, 4.402], [2.514, 3.563, 4.405], [-2.518, 7.12, 4.41], [3.772, 4.452, 4.403], [1.257, 0.887, 4.403], [-1.26, 8.008, 4.403], [-2.515, 3.564, 4.41], [-1.259, 4.453, 4.416], [-3.776, 5.337, 5.656], [2.518, 2.668, 5.662], [-0.002, 6.224, 5.659], [-0.002, 2.678, 5.66], [-0.003, 9.785, 5.659], [-1.266, 8.896, 5.658], [1.263, 5.347, 5.669], [1.258, 1.782, 5.663], [-1.256, 1.788, 5.66], [2.525, 6.238, 5.672], [-2.526, 6.227, 5.676], [-1.265, 5.347, 5.686], [1.259, 7.999, 6.9], [0.009, 7.111, 6.897], [2.519, 3.583, 6.926], [-3.776, 7.991, 6.906], [3.789, 4.449, 6.908], [0.005, 3.583, 6.928], [0.003, 0.021, 6.919], [1.258, 4.45, 6.924], [-1.266, 7.973, 6.928], [-2.507, 3.577, 6.967], [-2.54, 7.103, 6.956], [-1.255, 4.482, 6.982], [-1.262, 8.951, 8.067], [0.049, 2.661, 8.121], [2.505, 2.608, 8.119], [-0.022, 9.762, 8.102], [2.526, 6.169, 8.169], [-1.217, 1.823, 8.14], [1.193, 8.874, 8.149], [1.259, 1.764, 8.162], [0.05, 6.274, 8.18], [1.28, 5.321, 8.186], [-2.606, 6.242, 8.274], [-1.268, 5.463, 8.282], [0.566, 7.593, 9.461], [1.244, 3.513, 9.787], [3.927, 4.484, 9.769], [-1.067, 4.526, 9.888], [-3.69, 7.51, 9.979], [-1.274, 9.166, 10.146], [2.399, 6.343, 10.358], [-2.084, 7.587, 11.775], [0.512, 9.477, 11.753], [-0.776, 3.098, 11.842], [1.53, 4.833, 11.895], [-2.187, 5.158, 12.144], [0.278, 6.982, 12.246], [1.512, 2.426, 12.276], [4.021, 4.28, 12.263], [0.618, 1.057, 14.022], [3.144, 2.85, 13.991], [-0.65, 5.564, 13.956], [1.912, 7.324, 13.948], [-2.077, 7.557, 14.32], [0.474, 9.306, 14.279], [1.716, 4.888, 14.338], [-0.791, 3.096, 14.327], [-2.986, 6.171, 16.103], [-0.453, 7.945, 16.086], [0.812, 3.506, 16.112], [3.338, 5.27, 16.103], [-0.634, 5.526, 16.413], [1.892, 7.295, 16.407], [3.166, 2.846, 16.429], [0.634, 1.082, 16.448], [-1.571, 4.165, 18.196], [0.981, 5.928, 18.196], [-2.787, 8.614, 18.234], [-0.277, 10.37, 18.252], [0.762, 3.507, 18.539], [3.356, 5.278, 18.531], [-0.441, 7.954, 18.523], [-2.986, 6.203, 18.559]]}}], "notes_on_the_results": {"notes": ["the search could add or remove atoms at the chemical potentials given, as if from a reservoir, and the interface energy includes what that gained; had the two crystals been their only source, with pure elements left over, the same cells would give 4.53 J/m², or less if those elements reacted in turn"]}, "run_times": ["structure search with the learned potential PET-MAD, 5 runs (200 to 224 atoms): 743 to 1,935 s each on 16 vCPUs (AMD EPYC, Intel Xeon).", "r²SCAN relaxation in our DFT code, 4 runs (200 to 224 atoms): 272 to 830 s each on 16 vCPUs (AMD EPYC, Intel Xeon).", "r²SCAN single point in our DFT code (200 atoms): 277 s on 16 vCPUs (AMD EPYC).", "r²SCAN single point in our DFT code, 3 runs (205 to 224 atoms): 101 to 230 s each on 16 vCPUs (AMD EPYC, Intel Xeon)."]}